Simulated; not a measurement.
{"series": "Loss of X from InX2 as a radical, in the gas", "what_changes": "the ligand X", "about": "These values are gathered from the members' own records, and the series may have further members that aren't given here. A pair of members is compared in the methods that have both. The methods disagree on it if two put it in opposite orders, each by more than any stated margin, and it's otherwise too close to tell if one is within that margin. Signs are counted likewise. A percentage is null where the mean size is within the margin. Agreement between methods doesn't show that they're right.", "quantities": [{"quantity": "the reaction's enthalpy at 298 K, in kJ/mol", "methods_and_checks": ["Single points, in Gaussian bases, on PBE0-D3(BJ) structures, with shared vibrational and spin–orbit terms. CCSD(T) is in a triple-zeta basis, with MP2's correction to quadruple zeta. A member may never have been made. The check that follows covers only the members that are marked as within it. On 36 measured main-group bond enthalpies (nearly all to H, halogens or alkyls, and none of them to Ga or In), ωB97M-V is off by a mean of 10 kJ/mol (3.1%), and passes the marks that were set beforehand."], "members": [{"member": "InH2 (X = H)", "ωB97M-V": 147.4, "PBE0-D3(BJ)": 144.1, "r²SCAN-D4": 158.0, "ωB97M(2)": 143.4, "CCSD(T)": 133.7}, {"member": "InMe2 (X = Me)", "ωB97M-V": 112.3, "PBE0-D3(BJ)": 112.4, "r²SCAN-D4": 107.8, "ωB97M(2)": 111.3, "CCSD(T)": 98.0}, {"member": "InEt2 (X = Et)", "ωB97M-V": 94.6, "PBE0-D3(BJ)": 93.9, "r²SCAN-D4": 90.7, "ωB97M(2)": 95.8, "CCSD(T)": 85.5}, {"member": "InF2 (X = F)", "ωB97M-V": 251.9, "PBE0-D3(BJ)": 249.8, "r²SCAN-D4": 271.5, "ωB97M(2)": 248.3, "CCSD(T)": 235.3}, {"member": "InCl2 (X = Cl)", "ωB97M-V": 185.8, "PBE0-D3(BJ)": 191.1, "r²SCAN-D4": 202.6, "ωB97M(2)": 179.6, "CCSD(T)": 165.3}, {"member": "InBr2 (X = Br)", "ωB97M-V": 135.4, "PBE0-D3(BJ)": 150.9, "r²SCAN-D4": 162.0, "ωB97M(2)": 138.8, "CCSD(T)": 128.1}, {"member": "InI2 (X = I)", "ωB97M-V": 88.5, "PBE0-D3(BJ)": 107.3, "r²SCAN-D4": 113.9, "ωB97M(2)": 94.9, "CCSD(T)": 85.9}, {"member": "In(NMe2)2 (X = NMe2, dimethylamido)", "note": "The DFT code warned of In(NMe2)2 in CCSD(T) (large singles), so that method's value is less sure.", "ωB97M-V": 59.1, "PBE0-D3(BJ)": 62.7, "r²SCAN-D4": 72.2, "ωB97M(2)": 63.5, "CCSD(T)": 58.1}, {"member": "In(OH)2 (X = OH, hydroxo)", "ωB97M-V": 172.7, "PBE0-D3(BJ)": 173.2, "r²SCAN-D4": 187.4, "ωB97M(2)": 174.6, "CCSD(T)": 162.0}], "agreement": {"margin": 4.0, "all methods": {"on_each_member's_sign": {"agree": 9, "disagree": 0}, "on_each_pair's_order": {"agree": 32, "disagree": 3, "too_close_to_tell": 1}}, "PBE0-D3(BJ) against ωB97M-V": {"on_each_member's_sign": {"agree": 9, "disagree": 0}, "on_each_pair's_order": {"agree": 34, "disagree": 2}, "mean_difference": 4.19, "mean_absolute_difference_as_percent_of_the_mean_size": 4.0, "mean_absolute_difference_in_changes_between_members_as_percent_of_their_mean_size": 12.5}, "r²SCAN-D4 against ωB97M-V": {"on_each_member's_sign": {"agree": 9, "disagree": 0}, "on_each_pair's_order": {"agree": 33, "disagree": 2, "too_close_to_tell": 1}, "mean_difference": 13.2, "mean_absolute_difference_as_percent_of_the_mean_size": 10.8, "mean_absolute_difference_in_changes_between_members_as_percent_of_their_mean_size": 18.7}, "ωB97M(2) against ωB97M-V": {"on_each_member's_sign": {"agree": 9, "disagree": 0}, "on_each_pair's_order": {"agree": 35, "disagree": 0, "too_close_to_tell": 1}, "mean_difference": 0.278, "mean_absolute_difference_as_percent_of_the_mean_size": 2.6, "mean_absolute_difference_in_changes_between_members_as_percent_of_their_mean_size": 7.4}, "CCSD(T) against ωB97M-V": {"on_each_member's_sign": {"agree": 9, "disagree": 0}, "on_each_pair's_order": {"agree": 34, "disagree": 0, "too_close_to_tell": 2}, "mean_difference": -10.6, "mean_absolute_difference_as_percent_of_the_mean_size": 7.7, "mean_absolute_difference_in_changes_between_members_as_percent_of_their_mean_size": 11.0}}}, {"quantity": "the length of the bond that breaks, in Å", "methods_and_checks": ["Relaxed in PBE0-D3(BJ), in the DFT code. On 33 measured gas-phase bond lengths, PBE0-D3(BJ) is off by a mean of 0.009 Å (0.5%), and passes the marks that were set beforehand."], "members": [{"member": "InH2 (X = H)", "PBE0-D3(BJ)": 1.758}, {"member": "InMe2 (X = Me)", "PBE0-D3(BJ)": 2.197}, {"member": "InEt2 (X = Et)", "PBE0-D3(BJ)": 2.22}, {"member": "InF2 (X = F)", "PBE0-D3(BJ)": 1.957}, {"member": "InCl2 (X = Cl)", "PBE0-D3(BJ)": 2.352}, {"member": "InBr2 (X = Br)", "PBE0-D3(BJ)": 2.501}, {"member": "InI2 (X = I)", "PBE0-D3(BJ)": 2.712}, {"member": "In(NMe2)2 (X = NMe2, dimethylamido)", "PBE0-D3(BJ)": 2.11}, {"member": "In(OH)2 (X = OH, hydroxo)", "PBE0-D3(BJ)": 2.004}]}]}